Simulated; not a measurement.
{"formula": "RuBrCl2", "space_group": "Ama2", "property": "Bader charges", "method": {"name": "r²SCAN+rVV10, with Bader's analysis of the density", "program": "our DFT code", "known_error": "In our tests on over 100 crystals, our DFT code's and VASP's mean charges of an element differed by 0.01 e in the median, and by about 0.3 e at most, in perchlorates, where our DFT code's match a calculation with all the electrons."}, "notes": ["A Bader charge is not an oxidation state: in a salt it's usually smaller, and in an alloy it also counts how the atoms share the space.", "Our own script averages the atoms' charges, and gives any maximum of the density on a bond between two like atoms of a non-metal or metalloid to those atoms.", "Electrons between the atoms, as in an electride, count as an atom's unless the density has a maximum there.", "The remaining notes are on the crystal's structure and ground state.", "Without a U, r²SCAN+rVV10 can turn an insulating oxide or halide with moments into a metal.", "r²SCAN+rVV10 can give a metal moments that are too large, or that the real one lacks, and can choose the wrong order."], "values": {"mean_charges_e": {"Ru": 1.03, "Br": -0.24, "Cl": -0.4}, "mean_basin_volumes_Å3": {"Ru": 13.2, "Br": 29.7, "Cl": 25.7}}, "structure": {"cell": {"a": 5.674, "b": 6.135, "c": 10.837}, "sites": [["Ru", "4a", 0, 0, 0], ["Br", "4b", 0.25, 0.1693, 0.1612], ["Cl", "4b", 0.25, 0.1564, 0.8487], ["Cl", "4b", 0.25, 0.1937, 0.4985]], "relaxed_in": "r²SCAN+rVV10", "starting_structure": "a calculated one from the Open Quantum Materials Database"}, "ground_state": {"method": "r²SCAN+rVV10", "program": "our DFT code", "energy_above_hull_meV_per_atom": 9, "magnetic_order": "ferromagnetic"}, "run_times": {"this_property": ["Our DFT code, r²SCAN+rVV10 single point with Bader charges (8 atoms, 504 k-points, spin-polarised): 49 s on 16 vCPUs (Intel Xeon)."]}}